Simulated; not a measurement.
{"step": "Ir(EtCp)* → Ir(cyclo[C(CHCH3)CHCHCHCH])* + H*", "abbreviations": {"EtCp": "ethylcyclopentadienyl, C7H9"}, "face": "IrSi(011)", "about": "Part of a network of reactions for the thermal atomic layer deposition of IrSi on itself. The slab was cut from the crystal at rev-vdW-DF2's lattice (a = 5.556, b = 3.295, c = 6.265 Å), and is 7.4 Å thick, with its lowest 50% of atoms held and Si outermost. In rev-vdW-DF2 it had the lowest surface energy, by only 1 to 3%, of 38 endings of 9 low-index faces that aren't polar, each in its smallest cell, at chemical potentials midway between those of the film's equilibria with its two neighbouring solids. In rev-vdW-DF2's tests of this slab with Cl, CO and an adatom, a finer k-mesh than the energies' moved an energy of adsorption by up to 0.03 eV (1.6%), and more held layers by 0.07 eV (4.1%), where the percentages are of those energies' mean size.", "method": "Plane-wave PAW DFT in our DFT code. rev-vdW-DF2 made the structures and vibrations, from starts that learned potentials proposed, and r²SCAN+rVV10, optB88-vdW and RPBE are single points on those structures. optB88-vdW is close kin to rev-vdW-DF2, so their agreement shows little, and RPBE has no dispersion, so it binds large fragments too weakly. A star marks what is adsorbed. Each fragment is alone in its cell on a clean face, where a film that grows is crowded and rough. Energies are electronic, with no zero-point energy unless they say so. The slab is Ir48Si48, with its lowest 48 atoms held, in a cell of 1.57 nm² by 27.5 Å, with a dipole correction. Its k-mesh is 2×2 shifted for structures and 2×2 shifted for energies, which are extrapolated from a Gaussian smearing of 0.2 eV. Each energy had a search for lower electronic states. rev-vdW-DF2's also tested for a magnet, and the other methods have spin only where it found one. Wavenumbers are with the slab held still, so by the reduced mass the stretch of a bond to one of its atoms is too low, by up to about half where that atom is much the lighter. Reactants and products are each at their lowest found, and apart, from runs that aren't among those timed here. Atoms count as bonded within 1.22 times the sum of their covalent radii plus 0.1 Å, and hollows of different stacking aren't told apart.", "search": "The learned potential PET-MAD began 18 scans and 40 guesses with the bonds half made, and refined the lowest, which it also tried at 24 other places. Another learned potential climbed from 32 copies of the lowest tops. DFT tried 4 of the lowest paths, and a lower one may exist. Moves between sites and conformers are taken to be faster than the step. One calculator jumped between all these structures, which is the likely cause of any warning on its trajectory's energy.", "known_errors": ["Against 15 barriers of small molecules on Ru, Rh, Ir and NiAl, derived from measurements (three are those of functionals that match molecular beams, one of them RPBE), the mean absolute error was 0.41 eV (46% of the mean size) in rev-vdW-DF2, 0.50 (55%) in r²SCAN+rVV10, 0.35 (39%) in optB88-vdW and 0.16 (18%) in RPBE. On average rev-vdW-DF2 put the 7 from the gas 0.56 eV (77%) too low, the 5 splittings on the surface 0.29 eV (31%) too low and the 3 recombinations 0.28 eV (22%) too high. In rev-vdW-DF2, 29 differences between them of over 0.2 eV (0.87 on average) were 58% off, and 86% had the right sign. So rev-vdW-DF2 missed our pass mark (0.2 eV and 25%, with differences under 50% off and 85% right in sign). RPBE met it. Trends between faces are barely tested. No measured case had a halogen, a precursor or a large ligand, or was on Mo or a silicide.", "In all 26 whole reactions that were checked against tabulated enthalpies (of metal halides, carbonyls and RuO₄), all four methods put the way from the gaseous precursor to the film too far uphill, by a mean 1.6 to 1.9 eV a molecule (47% to 57% of the mean size). Their spread doesn't show this error, and how it's shared among the steps is unknown.", "A random 162 steps were searched again on PET-MAD alone, about three times as hard and from another seed. In rev-vdW-DF2 its top was over 0.1 eV lower (about 14% of a typical barrier) in 24, and that much higher in 11. Only 10 of the lower ones were converged saddles that lead to the products, and those were at most 0.5 eV lower.", "As a test of the program alone, VASP made r²SCAN+rVV10 single points on the same structures for 1099 steps of smaller fragments without spin. Its barriers differed from our DFT code's by a mean 0.004 eV (0.6% of their mean size), and by at most 0.03."], "outcome": "The top is a saddle that was converged on DFT's forces, with a negative curvature along its mode. DFT relaxations from its two sides gave the structures before and after it. Those could stop at 0.05 eV/Å, so either may be a shelf and no true minimum.", "top_above_the_reactants_eV": {"rev-vdW-DF2": 0.85, "r²SCAN+rVV10": 1.05, "optB88-vdW": 0.81, "RPBE": 1.15, "range": "0.34 eV, 35% of their mean size (0.24 eV without RPBE)"}, "reaction_energy_eV": {"rev-vdW-DF2": -0.31, "r²SCAN+rVV10": -0.31, "optB88-vdW": -0.25, "RPBE": 0.2, "range": "0.51 eV, 191% of their mean size (0.06 eV without RPBE)", "signs": "differ, but only by RPBE's"}, "rates": {"about": "By transition-state theory, at kT/h over the highest in free energy of the top and the two sides, with no tunnelling, diffusion or count of equivalent paths. Where two fragments meet, a constant is per site, and is to be multiplied by both coverages. The adsorbate's atoms vibrate harmonically on a rigid slab, with imaginary modes and those under 50 cm⁻¹ raised to that, which understates the entropy of what is loosely bound.", "°C": [200, 300, 400], "forward": {"rev-vdW-DF2_zero_point_change_to_the_top_eV": -0.17, "rev-vdW-DF2_prefactor_over_the_top_at_300_°C_per_s": "3.6e+12", "log10_rate_constant_per_s": {"rev-vdW-DF2": [5.3, 6.6, 7.6], "r²SCAN+rVV10": [3.2, 4.9, 6.1], "optB88-vdW": [5.7, 6.9, 7.8], "RPBE": [2.1, 4.0, 5.3], "range": [3.6, 2.9, 2.5], "range_without_RPBE": [2.5, 2.0, 1.7]}}, "backward": {"rev-vdW-DF2_zero_point_change_to_the_top_eV": -0.05, "rev-vdW-DF2_prefactor_over_the_top_at_300_°C_per_s": "3.1e+13", "log10_rate_constant_per_s": {"rev-vdW-DF2": [1.7, 3.8, 5.3], "r²SCAN+rVV10": [-0.6, 1.9, 3.7], "optB88-vdW": [2.7, 4.6, 6.0], "RPBE": [3.9, 5.6, 6.8], "range": [4.5, 3.7, 3.1], "range_without_RPBE": [3.3, 2.7, 2.3]}}}, "in_rev-vdW-DF2": {"apart": {"Ir(EtCp)*": "Ir to 2 Ir and 2 Si", "Ir(cyclo[C(CHCH3)CHCHCHCH])*": "Ir to 4 Ir and 2 Si; C to 1 Si", "H*": "H to 1 Ir"}, "along_the_path": {"before": {"eV_against_the_top_on_the_structures_mesh": -0.58, "parting_C6–H7_Å": 1.11, "bonded": "Ir to 4 Ir and 2 Si"}, "top": {"eV_against_the_top_on_the_structures_mesh": 0.0, "parting_C6–H7_Å": 1.66, "bonded": "Ir to 4 Ir and 2 Si; H to 1 Si"}, "after": {"eV_against_the_top_on_the_structures_mesh": -0.09, "parting_C6–H7_Å": 2.29, "bonded": "Ir to 4 Ir and 2 Si; H to 1 Si"}}, "at_the_top": {"bonds_to_the_slab_Å": {"Ir1–Si(s)": [2.31, 2.61], "Ir1–Ir(s)": [2.81, 2.81, 2.93, 2.95], "H7–Si(s)": [1.57]}, "own_bonds_Å": {"C2–C6": 1.5, "C6–C9": 1.39, "Ir1–C10": 2.3, "C9–C10": 1.46, "Ir1–C12": 2.19, "C10–C12": 1.43, "Ir1–C14": 2.17, "C12–C14": 1.44, "Ir1–C16": 2.27, "C9–C16": 1.46, "C14–C16": 1.44}, "bader_charge_e": -0.71, "bader_charges_e": {"Ir1": -0.28, "C2": 0.04, "C6": -0.01, "C9": -0.01, "C10": -0.09, "C12": -0.09, "C14": -0.08, "C16": -0.1}, "work_function_eV": {"clean": 4.95, "with_it": 4.21}, "d_band_centre_of_the_bonded_atoms_when_clean_eV": -2.11, "largest_move_of_a_slab_atom_Å": 0.2, "wavenumbers_cm-1": "495i 45 69 88 106 114 129 143 166 206 250 289 373 451 484 570 596 633 733 790 825 832 865 886 895 904 965 1001 1010 1034 1037 1071 1177 1240 1289 1335 1356 1360 1383 1420 1431 1445 1635 2926 2979 3014 3051 3128 3134 3145 3150", "structure_Å": "Ir1 0.00 0.00 1.00; C2 -2.33 3.18 3.59; H3 -1.60 3.71 2.97; H4 -2.04 3.32 4.65; H5 -3.30 3.68 3.45; C6 -2.41 1.72 3.24; H7 -3.10 2.00 1.75; H8 -3.32 1.19 3.53; C9 -1.28 0.95 3.04; C10 -1.20 -0.50 2.90; H11 -2.06 -1.17 2.90; C12 0.17 -0.92 2.98; H13 0.52 -1.94 3.08; C14 0.98 0.27 2.91; H15 2.07 0.32 2.98; C16 0.09 1.39 2.79; H17 0.42 2.42 2.72; Si(s) -0.11 0.03 -1.60; Ir(s) 1.94 1.16 -0.86; Ir(s) -2.38 -0.26 -0.72; Ir(s) -0.38 -2.23 -0.66; Ir(s) -0.70 2.22 -0.56; Si(s) 1.78 -1.12 0.05; Si(s) -3.04 1.97 0.18"}}, "run_times": ["a search for a fragment's poses with the learned potential PET-MAD (113 atoms): 1,086 s on 16 vCPUs (Intel Xeon).", "a search for a step's saddles with the learned potential PET-MAD (113 atoms): 1,355 s on 16 vCPUs (AMD EPYC).", "rev-vdW-DF2 search for a saddle and its ends in our DFT code, with the learned potential PET-MAD choosing the steps, 2 runs (113 atoms): 1,119 to 1,999 s each on 16 vCPUs (AMD EPYC, Intel Xeon).", "rev-vdW-DF2 relaxation of a slab in our DFT code (96 atoms): 55 s on 16 vCPUs (AMD EPYC).", "rev-vdW-DF2 single point on a slab in our DFT code, with a search for lower electronic states, 3 runs (96 to 113 atoms): 26 to 594 s each on 16 vCPUs (AMD EPYC, Intel Xeon).", "r²SCAN+rVV10 single point on a slab in our DFT code, with a search for lower electronic states, 2 runs (96 to 113 atoms): 161 to 309 s each on 16 vCPUs (AMD EPYC).", "optB88-vdW single point on a slab in our DFT code, with a search for lower electronic states, 2 runs (96 to 113 atoms): 31 to 49 s each on 16 vCPUs (AMD EPYC).", "RPBE single point on a slab in our DFT code, with a search for lower electronic states, 2 runs (96 to 113 atoms): 26 to 113 s each on 16 vCPUs (AMD EPYC).", "searches for saddles and their ends with a learned potential, and not DFT (113 atoms): 16 s on one shared H100.", "rev-vdW-DF2 force constants of an adsorbate by finite differences in our DFT code, 3 runs (113 atoms): 828 to 1,456 s each on 16 vCPUs (AMD EPYC, Intel Xeon)."]}